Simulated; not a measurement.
{"formula": "CaC4O4", "space_group": "I4_1/amd", "property": "Seebeck coefficient against doping and temperature", "of": {"carriers": "electrons"}, "method": {"name": "Boltzmann equation at a constant relaxation time, on r²SCAN's bands with spin–orbit coupling", "program": "The DFT code and BoltzTraP2 26.3.1", "known_error": "In our only tests with gaps over 1 eV in r²SCAN, on three oxides and TiCoSb, whose gaps reach 2.2 eV, it fell short of all 14 measured coefficients, typically by a third."}, "notes": ["BoltzTraP2 interpolated the bands from 61 k-points that symmetry leaves distinct, and misses further points near the edges by about 1 meV.", "Each mass is that of one parabolic band with as many electrons and the same conductivity or Seebeck coefficient.", "The values without an axis are for grains of all orientations side by side.", "While one sign of carrier conducts, the coefficient depends on how the relaxation time changes with energy, and not on its length. The second set of values has scattering in proportion to the density of states, which in doped crystals missed measurements by more, nearly always falling short, and sometimes had the wrong sign.", "Doping only moves the Fermi level in the static crystal's bands, which is crude at 10²¹ per cm³. Phonon drag and polarons are left out, and whether the crystal can be so doped or so heated isn't calculated.", "The remaining notes are on the crystal's structure and ground state.", "The gap in r²SCAN is typically 20 to 30% too narrow, by our tests."], "caution": "Some of these results are doubtful; see the notes after them.", "structure": {"origin_choice": 2, "cell": {"a": 6.9, "c": 10.211}, "sites": [["Ca", "4a", 0, 0.75, 0.125], ["C", "8e", 0, 0.25, 0.1749], ["C", "8e", 0, 0.25, 0.3159], ["O", "16h", 0, 0.0901, 0.1162]], "relaxed_in": "r²SCAN", "starting_structure": "a calculated one from the Materials Project"}, "values": {"net_doping_per_cm3": [1e+18, 1e+19, 1e+20, 1e+21], "seebeck_coefficient_microvolt_per_K": {"300 K": [-674, -476, -281, -111], "600 K": [-760, -562, -364, -175], "900 K": [-799, -600, -402, -206]}, "seebeck_coefficient_with_scattering_by_density_of_states_microvolt_per_K": {"300 K": [-615, -417, -224, -59], "600 K": [-703, -504, -308, -122], "900 K": [-755, -556, -359, -168]}, "seebeck_coefficient_by_axis_microvolt_per_K": {"a": {"300 K": [-683, -485, -290, -123], "600 K": [-774, -576, -379, -189], "900 K": [-811, -613, -415, -218]}, "c": {"300 K": [-664, -466, -270, -96], "600 K": [-740, -542, -345, -153], "900 K": [-778, -580, -382, -185]}}, "conductivity_over_relaxation_time_1e18_per_ohm_m_s": {"300 K": [0.011, 0.11, 1.1, 9.8], "600 K": [0.0087, 0.087, 0.86, 7.8], "900 K": [0.0068, 0.068, 0.67, 6.2]}, "conductivity_over_relaxation_time_by_axis_1e18_per_ohm_m_s": {"a": {"300 K": [0.0089, 0.089, 0.88, 8.2], "600 K": [0.0075, 0.075, 0.75, 7.0], "900 K": [0.0062, 0.062, 0.62, 5.8]}, "c": {"300 K": [0.016, 0.16, 1.6, 13], "600 K": [0.011, 0.11, 1.1, 9.2], "900 K": [0.0079, 0.078, 0.77, 6.8]}}, "fermi_level_above_the_conduction_band_bottom_eV": {"300 K": [-0.14, -0.08, -0.02, 0.07], "600 K": [-0.34, -0.22, -0.1, 0.04], "900 K": [-0.57, -0.39, -0.21, -0.02]}, "conductivity_mass_in_electron_masses": {"300 K": [2.5, 2.5, 2.5, 2.9], "600 K": [3.2, 3.2, 3.3, 3.6], "900 K": [4.2, 4.2, 4.2, 4.6]}, "seebeck_mass_in_electron_masses": {"300 K": [4.0, 4.0, 4.0, 4.1], "600 K": [3.9, 3.9, 3.9, 3.8], "900 K": [3.5, 3.5, 3.5, 3.4]}, "highest_power_factor_over_relaxation_time_1e10_W_per_m_K2_s": {"300 K": 13, "600 K": 24, "900 K": 26}, "doping_at_that_power_factor_per_cm3": {"300 K": 6e+20, "600 K": 1e+21, "900 K": 1e+21}, "seebeck_coefficient_at_that_power_factor_microvolt_per_K": {"300 K": -148, "600 K": -175, "900 K": -206}, "gap_of_these_bands_eV": 4.29}, "ground_state": {"method": "r²SCAN", "program": "dft", "energy_above_hull_meV_per_atom": 352, "magnetic_order": "none"}, "notes_on_the_results": {"notes": ["The bands have a gap of 4.29 eV, against a gap of 4.29 eV without spin–orbit coupling.", "Within 0.3 eV of their bottom, the conduction bands have minima at the zone-boundary point k = (0, 0, 1) (one valley, shared by 2 bands). Here k is in the reciprocal axes of the conventional cell. Valleys with a barrier of under 15 meV between them count as one.", "The highest power factor is sought among the dopings of 10¹⁷ to 10²¹ per cm³ that give the coefficient the carriers' own sign, and leave the Fermi level within 0.5 eV of the gap. At 600 and 900 K it is still rising at one of those limits."]}, "run_times": {"this_property": ["r²SCAN+SOC single point with band energies, 2 runs (18 atoms, 75 k-points): 15 s (bands at 27 k-points) and 28 s (bands at 66 k-points) on 16 vCPUs (AMD EPYC).", "BoltzTraP2, band interpolation and Boltzmann transport (18 atoms, 16 bands, 61 irreducible k-points): 7 s on 4 vCPUs (Intel Xeon).", "BoltzTraP2, band interpolation and search for valleys (18 atoms, 16 bands, 61 irreducible k-points): 2 s on 4 vCPUs (Intel Xeon).", "Together these used 12 vCPU-minutes."]}}